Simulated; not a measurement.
{"fragment": "Ru(CH2CHCH2)(CH2CCH2)", "formula": "RuC6H9", "face": "Ru(0001)", "about": "Part of a network of reactions for the thermal atomic layer deposition of Ru on itself. The slab was cut from the crystal at rev-vdW-DF2's lattice (a = 2.711, c = 4.276 Å), and is 6.4 Å thick, with its lowest 50% of atoms held. In rev-vdW-DF2's tests of this slab with Cl, CO and an adatom, a finer k-mesh than the energies' moved an energy of adsorption by up to 0.01 eV (0.5%), a wider cell (where the site was the same) by 0.01 eV (0.6%), and more held layers by 0.07 eV (3.3%), where the percentages are of those energies' mean size.", "method": "Plane-wave PAW DFT. rev-vdW-DF2 made the structures and vibrations, from starts that learned potentials proposed, and r²SCAN+rVV10, optB88-vdW and RPBE are single points on those structures. optB88-vdW is close kin to rev-vdW-DF2, so their agreement shows little, and RPBE has no dispersion, so it binds large fragments too weakly. A star marks what is adsorbed. Each fragment is alone in its cell on a clean face, where a film that grows is crowded and rough. Energies are electronic, with no zero-point energy unless they say so. The slab is Ru64, with its lowest 32 atoms held, in a cell of 1.02 nm² by 25 Å, with a dipole correction. Its k-mesh is 2×2 shifted for structures and 3×3 shifted for energies, which are extrapolated from a Gaussian smearing of 0.2 eV. Each energy had a search for lower electronic states. rev-vdW-DF2's also tested for a magnet, and the other methods have spin only where it found one. Free molecules and solids were relaxed in rev-vdW-DF2 too, in cells and meshes of their own, and each method has one cutoff for them and the slab. Atoms count as bonded within 1.22 times the sum of their covalent radii plus 0.1 Å, and hollows of different stacking aren't told apart. Wavenumbers are with the slab held still, so by the reduced mass the stretch of a bond to one of its atoms is too low, by up to about half where that atom is much the lighter.", "search": "The learned potential PET-MAD relaxed 112 starts, which were made by docking it at random sites. It then tried 96 changes to the lowest. Another learned potential relaxed 144 more starts. DFT relaxed 5 of the proposed structures.", "known_errors": ["Against 9 binding energies of H, O and small molecules on Ru, Rh and Ir, derived from measurements, the mean absolute error was 0.33 eV (29% of the mean size) in rev-vdW-DF2, 0.49 (43%) in r²SCAN+rVV10, 0.33 (29%) in optB88-vdW and 0.29 (25%) in RPBE. In rev-vdW-DF2, all of them were too strong. RPBE's error is mostly that of NH₃ and two alkanes, which it binds too weakly or not at all. In rev-vdW-DF2, 7 differences between them of over 0.2 eV (0.61 on average) were 25% off, and 100% had the right sign. So rev-vdW-DF2 missed our pass mark (0.2 eV and 25%, with differences under 50% off and 85% right in sign). Trends between faces are barely tested. No measured case had a halogen, a precursor or a large ligand, or was on Mo or a compound.", "In all 26 whole reactions that were checked against tabulated enthalpies (of metal halides, carbonyls and RuO₄), all four methods put the way from the gaseous precursor to the film too far uphill, by a mean 1.6 to 1.9 eV a molecule (47% to 57% of the mean size). Their spread doesn't show this error, and how it's shared among the steps is unknown.", "A random 75 early fragments were searched again, about three times as hard and from another seed. In rev-vdW-DF2 that found a state over 0.1 eV lower (3% of a mean formation energy) in 6 of them, by at most 0.8 eV. The larger ones among them had had about 50 to 65 starts on PET-MAD, where later ones have 112."], "first_starts_that_became_something_else_on_PET-MAD": {"Ru(CH2CCH2)* + CH2CHCH2*": 2, "Ru(CH2CHCH2)* + CH2CCH2*": 1, "Ru(CH2CCH2)(CH2CHCH)* + H*": 1, "RuH(CH2CCH2)(CH2CHCH)*": 1, "others": 1}, "formation_energy_eV": {"reaction": "Ru(solid) + 6 CH4(g) → Ru(CH2CHCH2)(CH2CCH2)* + 7.5 H2(g)", "rev-vdW-DF2": 4.99, "r²SCAN+rVV10": 5.26, "optB88-vdW": 5.14, "RPBE": 7.51, "range": "2.52 eV, 44% of their mean size (0.27 eV without RPBE)", "signs": "agree"}, "in_rev-vdW-DF2": {"bonded": "Ru to 3 Ru; C to 3 Ru; C to 1 Ru (×2); C to 2 Ru (×2)", "bonds_to_the_slab_Å": {"Ru1–Ru(s)": [2.35, 2.46, 2.72], "C2–Ru(s)": [2.23, 2.38, 2.41], "C5–Ru(s)": [2.33], "C10–Ru(s)": [2.19], "C13–Ru(s)": [2.23, 2.52], "C14–Ru(s)": [2.16, 2.43]}, "own_bonds_Å": {"C2–C5": 1.45, "Ru1–C7": 2.1, "C5–C7": 1.45, "Ru1–C13": 2.07, "C10–C13": 1.45, "C13–C14": 1.46, "C14–H15": 1.15}, "bader_charge_e": -0.73, "bader_charges_e": {"Ru1": 0.3, "C2": -0.27, "C5": -0.09, "C7": -0.2, "C10": -0.16, "C13": -0.29, "C14": -0.24}, "work_function_eV": {"clean": 5.3, "with_it": 4.15}, "d_band_centre_of_the_bonded_atoms_when_clean_eV": -1.46, "largest_move_of_a_slab_atom_Å": 0.16, "wavenumbers_cm-1": "84 96 122 148 161 204 206 242 254 278 349 354 384 448 461 504 511 599 660 678 691 800 854 888 898 922 950 983 1014 1061 1093 1144 1177 1206 1245 1344 1347 1396 1400 2477 2564 2619 2926 2958 3005 3023 3033 3048", "poses_and_their_eV_above_it_on_the_structures_mesh": [["Ru to 3 Ru; C to 3 Ru; C to 1 Ru (×2); C to 2 Ru (×2)", 0.0], ["Ru to 4 Ru; C to 3 Ru; C to 1 Ru (×2); C to 2 Ru (×2)", 0.05], ["Ru to 3 Ru; C to 2 Ru; C to 1 Ru (×2)", 0.11], ["Ru to 4 Ru; C to 1 Ru (×2); C to 3 Ru (×2); H to 1 Ru", 0.17], ["Ru to 3 Ru; C to 1 Ru (×3); C to 3 Ru", 0.21]], "structure_Å": "Ru1 0.00 0.00 1.87; C2 3.74 0.49 1.79; H3 4.68 1.07 2.03; H4 3.91 -0.61 2.04; C5 2.57 1.02 2.46; H6 2.57 2.09 2.69; C7 1.63 0.19 3.19; H8 1.15 0.71 4.04; H9 1.97 -0.82 3.43; C10 -2.74 1.22 2.22; H11 -3.68 1.16 2.79; H12 -2.13 2.09 2.49; C13 -2.06 -0.04 1.98; C14 -2.83 -1.28 1.92; H15 -3.96 -1.12 2.03; H16 -2.54 -2.15 2.52; Ru(s) -1.70 -1.16 0.09; Ru(s) 1.10 -1.21 0.03; Ru(s) -0.28 1.39 -0.01; Ru(s) 3.78 -1.14 0.02; Ru(s) 2.42 1.21 0.14; Ru(s) 5.12 1.24 0.01; Ru(s) -3.00 1.26 0.04; Ru(s) -4.34 -1.16 0.02"}, "run_times": ["a search for a fragment's poses with the learned potential PET-MAD (80 atoms): 717 s on 16 vCPUs (AMD EPYC).", "relaxations with a learned potential, and not DFT (80 atoms): 34 s on one shared H100.", "rev-vdW-DF2 relaxation of a slab, 6 runs (64 to 80 atoms): 29 to 375 s each on 16 vCPUs (AMD EPYC, Intel Xeon).", "rev-vdW-DF2 single point on a slab, with a search for lower electronic states, 4 runs (64 to 80 atoms): 18 to 1,154 s each on 16 vCPUs (AMD EPYC, Intel Xeon).", "r²SCAN+rVV10 single point on a slab, with a search for lower electronic states, 2 runs (64 to 80 atoms): 115 to 542 s each on 16 vCPUs (AMD EPYC, Intel Xeon).", "optB88-vdW single point on a slab, with a search for lower electronic states, 2 runs (64 to 80 atoms): 35 to 153 s each on 16 vCPUs (AMD EPYC, Intel Xeon).", "RPBE single point on a slab, with a search for lower electronic states, 2 runs (64 to 80 atoms): 31 to 68 s each on 16 vCPUs (AMD EPYC, Intel Xeon).", "rev-vdW-DF2 force constants of an adsorbate by finite differences in the DFT code, 3 runs (80 atoms): 638 to 2,298 s each on 16 vCPUs (AMD EPYC, Intel Xeon)."]}